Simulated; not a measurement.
{"material": "Pt₃Zn on 3C-SiC(110)", "family": "contacts to silicon carbide", "design": {"semiconductor": "3C-SiC", "face": "(110)", "contact": "Pt3Zn"}, "name": "Pt₃Zn on 3C-SiC(110)", "semiconductor": "3C-SiC", "semiconductor_face": "(110)", "contact": "Pt3Zn", "contact_structure": "relaxed from COD 1522607", "contact_space_group": "Pm-3m", "spin": "none, so any magnetic order is left out", "terminating_element": null, "segregated_element": null, "method": "Periodic cells of alternating semiconductor and contact, each with two interfaces and its own orientation of the contact, which takes the strain. The learned potential PET-MAD chose each cell's endings and arrangement. Our DFT code then relaxed all but the semiconductor's middle in r²SCAN (PAW, 480 eV). A barrier joins r²SCAN's Fermi level to the bulk's HSE06 band edges through the electrostatic potential in that middle, with spin–orbit coupling in the valence edge. It and the interface energy are means of the cell's two interfaces. The interface energy is against the bulk semiconductor and the strained contact, whose strain energy is the learned potential's, at the chemical potentials given, which are in the middle of any range that is left free, and against the pure element for any added atoms. That with no reservoir has each cell at the potentials that favour it least, of those that the two crystals allow. A relaxation has settled once its forces are under 0.12 eV/Å and the next step promises under 0.03 eV, or once they are under 0.35 eV/Å and two steps have gained under 0.03 eV.", "check_against_measurements": {"summary": "This method failed its comparison with measurements on such contacts. Against 8 published barriers of cleanly laid or reacted contacts on bare 6H-SiC, it was 0.39 eV off (root mean square), and 0.18 eV too high on average. Seven more, on oxygen-covered 3C-SiC, were 0.71 eV too low. Over all 15, the difference between two contacts was 0.51 eV off, which is worse than the 0.41 eV of predicting none, and had the right sign in only 12 of 23 pairs that differ by 0.2 eV or more. Most compounds, and interface energies, are unchecked. The calculated gaps are 0.11 to 0.14 eV under the measured ones in Hara's thesis (Kyoto University). So these values are this method's, and aren't known to be a real contact's.", "properties": {}}, "notes": ["every interface is clean and at 0 K; the search lets the outer 3 to 4 Å of each crystal mix, which for a reactive metal can take up most or all of the contact, as that may be only 11 Å thick", "the search is short and can miss the lowest arrangement, and the barriers have no image lowering or band bending", "the k-mesh is shifted to leave out the zone's centre, so states at a band's very edge aren't sampled; a negative barrier means that the Fermi level lies in the band, and its size is rough", "VASP supplied the band edges' small steps from the k-mesh to the true extrema, and the spin–orbit shift"], "caution": "Some of these results are doubtful; see the notes after them.", "electron_barrier_eV": 0.6, "hole_barrier_eV": 1.62, "hse06_band_gap_eV": 2.22, "interface_energy_J_per_m2": 0.37, "interface_energy_with_no_reservoir_J_per_m2": 0.98, "values_are": "means over the cells", "cells_without_a_result": 0, "barrier_standard_error_eV": 0.27, "barrier_standard_error_is": "from the 0.27 eV by which such a contact's cells usually scatter", "chemical_potentials_against_the_elements_eV": {"Si": -0.36, "C": -0.36, "Pt": -0.24, "Zn": -0.73}, "cells": [{"contact_face": "(110)", "contact_strains_percent": [-3.2, -3.2], "area_angstrom2": 40.2, "formula": "C33Pt28Si39Zn8", "electron_barrier_eV": 0.6, "hole_barrier_eV": 1.62, "interface_energy_J_per_m2": 0.37, "rough_electron_barriers_at_the_semiconductors_upper_and_lower_faces_from_the_field_in_its_middle_eV": [0.78, 0.42], "k_mesh": [6, 4, 1], "largest_force_eV_per_angstrom": 0.099, "relaxation_settled": true, "thickest_mixed_layer_angstrom": 3.1, "contact_atoms": 36, "contact_atoms_over_3.6_angstrom_from_the_semiconductors": 15, "structure_from_the_learned_potential": {"lattice_angstrom": [[3.079, 4.354, 0.0], [-6.157, 4.354, 0.0], [-1.472, -1.453, 32.938]], "species": ["Pt", "Pt", "Pt", "Pt", "Zn", "Pt", "Pt", "Zn", "Pt", "Pt", "Pt", "Si", "Si", "Pt", "Si", "Si", "C", "Si", "C", "C", "Si", "Si", "C", "C", "Si", "Si", "C", "Si", "C", "Si", "C", "Si", "C", "Si", "C", "Si", "C", "Si", "C", "Si", "C", "Si", "C", "Si", "C", "Si", "C", "Si", "C", "Si", "C", "Si", "C", "Si", "C", "Si", "C", "Si", "C", "Si", "C", "Si", "C", "Si", "C", "Si", "C", "Si", "C", "Si", "C", "Si", "C", "C", "Si", "C", "Si", "C", "Si", "Si", "C", "Si", "Si", "Pt", "Pt", "Pt", "Pt", "Pt", "Zn", "Zn", "Pt", "Si", "Pt", "Pt", "Pt", "Pt", "Zn", "Zn", "Pt", "Pt", "Pt", "Pt", "Pt", "Pt", "Zn", "Zn", "Pt", "Pt"], "cartesian_positions_angstrom": [[2.578, 4.593, -13.978], [-0.559, 6.892, -13.902], [-2.214, 4.841, -13.77], [1.221, 2.278, -13.649], [-1.282, 2.482, -12.737], [0.227, 4.581, -12.646], [-2.754, 7.181, -12.117], [-3.605, 4.007, -11.818], [-4.904, 6.026, -10.778], [-1.647, 5.263, -10.65], [-1.592, 1.287, -10.518], [0.053, 3.771, -10.167], [-3.03, 8.386, -10.182], [-3.109, 3.532, -9.156], [-1.66, 6.368, -8.562], [1.533, 2.16, -8.482], [-3.096, 7.583, -8.469], [-1.449, 2.15, -8.399], [0.041, 3.248, -8.346], [-4.629, 5.426, -6.94], [-6.153, 4.33, -6.942], [-3.084, 4.367, -6.953], [-1.533, 5.438, -6.927], [1.544, 5.43, -6.893], [0.005, 4.368, -6.899], [-1.542, 6.532, -5.394], [-3.078, 3.262, -5.41], [-4.621, 6.526, -5.388], [-3.081, 7.613, -5.396], [-1.532, 2.184, -5.372], [0.002, 3.267, -5.375], [-3.079, 4.354, -3.848], [-1.539, 5.442, -3.848], [-6.157, 4.354, -3.848], [-4.618, 5.442, -3.848], [0.0, 4.354, -3.848], [-1.539, 1.088, -3.848], [-1.539, 6.531, -2.309], [-3.079, 3.265, -2.309], [-4.618, 6.531, -2.309], [-3.079, 7.619, -2.309], [-1.539, 2.177, -2.309], [0.0, 3.265, -2.309], [-3.079, 4.354, -0.77], [-1.539, 5.442, -0.77], [-6.157, 4.354, -0.77], [-4.618, 5.442, -0.77], [0.0, 4.354, -0.77], [-1.539, 1.088, -0.77], [-1.539, 6.531, 0.77], [-3.079, 3.265, 0.77], [-4.618, 6.531, 0.77], [-3.079, 7.619, 0.77], [-1.539, 2.177, 0.77], [0.0, 3.265, 0.77], [-3.079, 4.354, 2.309], [-1.539, 5.442, 2.309], [-6.157, 4.354, 2.309], [-4.618, 5.442, 2.309], [0.0, 4.354, 2.309], [-1.539, 1.088, 2.309], [-1.539, 6.531, 3.848], [-3.079, 3.265, 3.848], [-4.618, 6.531, 3.848], [-3.079, 7.619, 3.848], [-1.539, 2.177, 3.848], [0.0, 3.265, 3.848], [-3.081, 4.352, 5.373], [-1.545, 5.435, 5.361], [-6.166, 4.334, 5.42], [-4.634, 5.42, 5.394], [0.011, 4.382, 5.375], [-1.516, 1.1, 5.417], [-3.087, 3.218, 6.852], [-1.491, 2.236, 6.957], [0.036, 3.342, 6.91], [1.492, 2.152, 6.937], [-3.11, 7.547, 6.931], [-1.54, 6.484, 6.92], [-2.906, 4.183, 8.419], [-1.522, 5.393, 8.415], [-0.008, 4.355, 8.546], [-3.176, 8.219, 8.689], [-4.694, 5.487, 9.056], [-1.401, 1.57, 9.186], [1.116, 3.432, 10.372], [-2.362, 6.487, 10.123], [-3.18, 3.47, 10.581], [-4.271, 5.518, 11.744], [-1.006, 3.303, 11.87], [0.455, 5.569, 11.885], [-2.687, 7.622, 12.179], [-0.218, 1.038, 13.163], [1.251, 3.28, 13.222], [-1.99, 5.477, 13.156], [-3.608, 3.355, 13.314], [-2.672, 7.686, 14.893], [0.395, 5.48, 14.636], [-4.193, 5.532, 14.8], [-1.166, 3.244, 14.618], [-1.819, 5.442, 16.127], [1.106, 3.4, 16.114], [-3.414, 3.306, 16.204], [-0.364, 1.175, 16.225], [-4.252, 5.43, 17.557], [-1.151, 3.312, 17.605], [-2.74, 7.584, 17.557], [0.439, 5.526, 17.676]]}, "structure_relaxed_in_r2scan": {"lattice_angstrom": [[3.079, 4.354, 0.0], [-6.157, 4.354, 0.0], [-1.485, -1.493, 32.955]], "species": ["Pt", "Pt", "Pt", "Pt", "Zn", "Pt", "Pt", "Zn", "Pt", "Pt", "Pt", "Si", "Si", "Pt", "Si", "Si", "C", "Si", "C", "C", "Si", "Si", "C", "C", "Si", "Si", "C", "Si", "C", "Si", "C", "Si", "C", "Si", "C", "Si", "C", "Si", "C", "Si", "C", "Si", "C", "Si", "C", "Si", "C", "Si", "C", "Si", "C", "Si", "C", "Si", "C", "Si", "C", "Si", "C", "Si", "C", "Si", "C", "Si", "C", "Si", "C", "Si", "C", "Si", "C", "Si", "C", "C", "Si", "C", "Si", "C", "Si", "Si", "C", "Si", "Si", "Pt", "Pt", "Pt", "Pt", "Pt", "Zn", "Zn", "Pt", "Si", "Pt", "Pt", "Pt", "Pt", "Zn", "Zn", "Pt", "Pt", "Pt", "Pt", "Pt", "Pt", "Zn", "Zn", "Pt", "Pt"], "cartesian_positions_angstrom": [[2.587, 4.602, -13.982], [-0.57, 6.938, -13.925], [-2.255, 4.908, -13.73], [1.225, 2.283, -13.597], [-1.289, 2.504, -12.756], [0.227, 4.612, -12.733], [-2.739, 7.231, -12.096], [-3.569, 3.978, -11.764], [-4.914, 6.041, -10.799], [-1.604, 5.272, -10.668], [-1.622, 1.257, -10.536], [0.031, 3.728, -10.17], [-3.043, 8.408, -10.164], [-3.077, 3.556, -9.12], [-1.646, 6.371, -8.568], [1.535, 2.157, -8.487], [-3.084, 7.586, -8.466], [-1.454, 2.12, -8.407], [0.025, 3.225, -8.35], [-4.624, 5.426, -6.936], [-6.149, 4.329, -6.936], [-3.078, 4.37, -6.932], [-1.529, 5.444, -6.925], [1.538, 5.418, -6.896], [-0.004, 4.356, -6.901], [-1.538, 6.534, -5.392], [-3.076, 3.262, -5.402], [-4.623, 6.531, -5.39], [-3.08, 7.612, -5.39], [-1.536, 2.178, -5.377], [-0.002, 3.263, -5.372], [-3.079, 4.354, -3.848], [-1.539, 5.442, -3.848], [-6.157, 4.354, -3.848], [-4.618, 5.442, -3.848], [0.0, 4.354, -3.848], [-1.539, 1.088, -3.848], [-1.539, 6.531, -2.309], [-3.079, 3.265, -2.309], [-4.618, 6.531, -2.309], [-3.079, 7.619, -2.309], [-1.539, 2.177, -2.309], [0.0, 3.265, -2.309], [-3.079, 4.354, -0.77], [-1.539, 5.442, -0.77], [-6.157, 4.354, -0.77], [-4.618, 5.442, -0.77], [0.0, 4.354, -0.77], [-1.539, 1.088, -0.77], [-1.539, 6.531, 0.77], [-3.079, 3.265, 0.77], [-4.618, 6.531, 0.77], [-3.079, 7.619, 0.77], [-1.539, 2.177, 0.77], [0.0, 3.265, 0.77], [-3.079, 4.354, 2.309], [-1.539, 5.442, 2.309], [-6.157, 4.354, 2.309], [-4.618, 5.442, 2.309], [0.0, 4.354, 2.309], [-1.539, 1.088, 2.309], [-1.539, 6.531, 3.848], [-3.079, 3.265, 3.848], [-4.618, 6.531, 3.848], [-3.079, 7.619, 3.848], [-1.539, 2.177, 3.848], [0.0, 3.265, 3.848], [-3.084, 4.356, 5.37], [-1.543, 5.435, 5.365], [-6.163, 4.332, 5.412], [-4.634, 5.421, 5.386], [0.011, 4.377, 5.378], [-1.519, 1.095, 5.416], [-3.092, 3.232, 6.861], [-1.505, 2.234, 6.94], [0.043, 3.317, 6.911], [1.509, 2.145, 6.918], [-3.099, 7.549, 6.932], [-1.531, 6.487, 6.922], [-2.89, 4.174, 8.444], [-1.497, 5.376, 8.408], [-0.006, 4.305, 8.549], [-3.138, 8.244, 8.677], [-4.675, 5.509, 9.058], [-1.485, 1.642, 9.202], [1.27, 3.499, 10.362], [-2.308, 6.46, 10.133], [-3.163, 3.505, 10.616], [-4.274, 5.538, 11.752], [-0.979, 3.285, 11.853], [0.391, 5.561, 11.874], [-2.678, 7.656, 12.173], [-0.249, 1.064, 13.12], [1.24, 3.3, 13.206], [-2.022, 5.47, 13.123], [-3.612, 3.331, 13.326], [-2.68, 7.69, 14.895], [0.379, 5.489, 14.634], [-4.212, 5.531, 14.772], [-1.175, 3.275, 14.648], [-1.838, 5.484, 16.118], [1.104, 3.379, 16.118], [-3.411, 3.334, 16.234], [-0.396, 1.174, 16.179], [-4.282, 5.439, 17.539], [-1.149, 3.326, 17.578], [-2.753, 7.611, 17.566], [0.438, 5.533, 17.67]]}}], "notes_on_the_results": {"notes": ["in its cell the two crystals have mixed, so the interface isn't abrupt: the barrier there is that of the mixed layer found, and not of the contact's own crystal and face, and the interface energy includes the heat of that reaction, as far as this thin cell and short search let it go", "the search could add or remove atoms at the chemical potentials given, as if from a reservoir, and the interface energy includes what that gained; had the two crystals been their only source, with pure elements left over, the same cells would give 0.98 J/m², or less if those elements reacted in turn"]}, "run_times": ["structure search with the learned potential PET-MAD (108 atoms): 488 s on 16 vCPUs (Intel Xeon).", "r²SCAN relaxation in our DFT code (108 atoms): 115 s on 16 vCPUs (Intel Xeon).", "r²SCAN single point in our DFT code (108 atoms): 446 s on 16 vCPUs (Intel Xeon)."]}